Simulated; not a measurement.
{"formula": "Ba3In2O5Se", "space_group": "P4/mmm", "property": "phonon spectrum", "method": {"name": "harmonic phonons by finite displacements in r²SCAN", "program": "The DFT code for the forces and phonopy 4.13 for the interpolation, with our own scripts for the force constants and sums", "known_error": "In our tests of r²SCAN on insulators without moments, the highest optical frequency at Γ, without any longitudinal shift, was typically 1.3% from the measured one (91 crystals) and the entropy at 298 K 1.2% (62), with nine in ten within about 6 and 4%, but one soft polar mode was 30% too low."}, "notes": ["The force constants are from frozen waves at 8 distinct wavevectors, on a superlattice that is at least 11 Å across.", "The LO–TO splitting is from Born charges and ε∞ found by perturbation theory with r²SCAN.", "The optical frequencies at Γ are without the shift of the longitudinal modes.", "The sums over the modes are given whether or not the crystal survives to each temperature, and leave out anharmonicity and thermal expansion.", "An instability between the calculated wavevectors could be missed, as could a weak one to a uniform strain.", "The Debye temperature is that of a Debye spectrum with the same mean frequency, and can lie far from the usual one, which rests on the sound waves.", "The dispersion's lines are in the reciprocal axes of the conventional cell, and run from Γ up to the wave that doubles the primitive cell. A point with * is interpolated, which is least sure for the lowest branches, and can make a real mode imaginary. At ζ = 0 the longitudinal modes have their shift for that direction.", "The remaining notes are on the crystal's structure and ground state.", "The gap of an oxide of Zn, Cd, In or tetravalent Sn in r²SCAN is often half the real one."], "structure": {"cell": {"a": 4.224, "c": 11.701}, "sites": [["Ba", "1a", 0, 0, 0], ["Ba", "2g", 0, 0, 0.3453], ["In", "2h", 0.5, 0.5, 0.1772], ["O", "1c", 0.5, 0.5, 0], ["O", "4i", 0, 0.5, 0.2004], ["Se", "1d", 0.5, 0.5, 0.5]], "relaxed_in": "r²SCAN", "starting_structure": "a calculated one, made by putting other elements into a structure from the Materials Project or the Crystallography Open Database and relaxing it with the learned potential PET-OMat"}, "values": {"has_imaginary_modes": false, "highest_frequency_cm-1": 721, "optical_frequencies_at_gamma_cm-1": [52, 53, 53, 55, 55, 95, 95, 110, 117, 118, 118, 126, 126, 140, 161, 161, 173, 188, 188, 241, 241, 244, 244, 269, 383, 557, 557, 557, 557, 691], "highest_longitudinal_frequency_at_gamma_cm-1": 721, "frequencies_at_zone_boundary_cm-1": {"Z": [24, 24, 40, 40, 45, 59, 59, 66, 99, 99, 113, 113, 116, 128, 128, 140, 142, 161, 161, 174, 186, 188, 241, 241, 244, 244, 375, 382, 557, 557, 557, 557, 721], "M": [30, 30, 48, 59, 64, 64, 100, 104, 104, 109, 109, 110, 115, 121, 126, 126, 127, 202, 212, 212, 238, 238, 239, 239, 270, 270, 350, 351, 369, 384, 585, 649, 697], "A": [31, 31, 53, 64, 64, 70, 93, 104, 104, 110, 111, 111, 116, 124, 124, 124, 126, 199, 212, 212, 238, 238, 239, 239, 270, 270, 350, 351, 373, 380, 588, 645, 699], "X": [45, 52, 57, 68, 81, 81, 83, 84, 86, 91, 119, 124, 125, 132, 134, 142, 181, 184, 212, 213, 218, 238, 254, 259, 262, 300, 321, 355, 539, 558, 559, 599, 692], "R": [45, 57, 60, 64, 74, 81, 86, 90, 92, 101, 110, 119, 126, 128, 134, 147, 178, 184, 214, 217, 218, 237, 250, 259, 262, 300, 321, 355, 542, 558, 558, 593, 694]}, "dispersion_cm-1": {"(ζ, 0, 0)": {"ζ = 0": [0, 0, 0, 52, 53, 53, 55, 68, 95, 95, 110, 117, 118, 125, 125, 140, 140, 161, 168, 173, 188, 188, 241, 244, 244, 269, 333, 383, 557, 557, 557, 607, 691], "ζ = 1/4*": [32, 52, 53, 60, 70, 71, 78, 85, 89, 95, 100, 116, 124, 125, 129, 149, 172, 173, 180, 187, 191, 228, 248, 249, 251, 299, 324, 357, 548, 557, 558, 604, 693], "ζ = 1/2": [45, 52, 57, 68, 81, 81, 83, 84, 86, 91, 119, 124, 125, 132, 134, 142, 181, 184, 212, 213, 218, 238, 254, 259, 262, 300, 321, 355, 539, 558, 559, 599, 692]}, "(ζ, ζ, 0)": {"ζ = 0": [0, 0, 0, 52, 53, 53, 55, 68, 95, 95, 110, 117, 118, 125, 125, 140, 140, 161, 168, 173, 188, 188, 241, 244, 244, 269, 333, 383, 557, 557, 557, 607, 691], "ζ = 1/4": [42, 43, 62, 63, 72, 74, 79, 88, 93, 98, 106, 118, 121, 121, 151, 160, 170, 182, 188, 199, 213, 217, 217, 242, 244, 317, 335, 362, 486, 486, 579, 638, 697], "ζ = 1/2": [30, 30, 48, 59, 64, 64, 100, 104, 104, 109, 109, 110, 115, 121, 126, 126, 127, 202, 212, 212, 238, 238, 239, 239, 270, 270, 350, 351, 369, 384, 585, 649, 697]}, "(0, 0, ζ)": {"ζ = 0": [0, 0, 0, 53, 53, 55, 55, 95, 95, 96, 116, 117, 118, 118, 125, 125, 150, 161, 161, 173, 188, 188, 241, 241, 244, 244, 373, 383, 557, 557, 557, 557, 721], "ζ = 1/4*": [15, 15, 27, 47, 47, 58, 58, 82, 97, 97, 115, 115, 116, 127, 127, 128, 148, 161, 161, 174, 187, 188, 241, 241, 244, 244, 374, 382, 557, 557, 557, 557, 721], "ζ = 1/2": [24, 24, 40, 40, 45, 59, 59, 66, 99, 99, 113, 113, 116, 128, 128, 140, 142, 161, 161, 174, 186, 188, 241, 241, 244, 244, 375, 382, 557, 557, 557, 557, 721]}}, "density_of_states": {"bin_width_cm-1": 40, "percent_of_modes": [2, 17, 18, 12, 10, 11, 7, 3, 4, 3, 1, 1, 1, 3, 3, 2, 1, 3, 0]}, "mean_frequency_cm-1": 220, "mean_frequency_by_element_cm-1": {"Ba": 94, "In": 181, "O": 336, "Se": 98}, "debye_temperature_of_the_mean_frequency_K": 422, "widest_gap_cm-1": 42, "branch_groups": [{"branches": 32, "range_cm-1": [0, 649], "kinetic_energy_percent": {"O": 44, "Ba": 28, "In": 19}}, {"branches": 1, "range_cm-1": [691, 721], "kinetic_energy_percent": {"O": 97}}], "zero_point_energy_meV_per_atom": 40.9, "vibrational_free_energy_meV_per_atom": {"50 K": 40, "100 K": 36, "200 K": 17, "298 K": -12, "600 K": -141, "1000 K": -370}, "vibrational_entropy_J_per_K_mol_atoms": {"50 K": 4.5, "100 K": 12.1, "200 K": 24.0, "298 K": 32.3, "600 K": 48.6, "1000 K": 61.0}, "isochoric_heat_capacity_J_per_K_mol_atoms": {"50 K": 7.7, "100 K": 14.2, "200 K": 19.8, "298 K": 22.0, "600 K": 24.1, "1000 K": 24.6}, "isochoric_specific_heat_at_298_K_J_per_g_K": 0.302, "mean_on_site_force_constant_N_per_m": {"Ba": 88, "In": 285, "O": 139, "Se": 51}, "rms_displacement_along_one_axis_at_298_K_Å": {"Ba": 0.103, "In": 0.075, "O": 0.135, "Se": 0.12}, "rms_displacement_along_one_axis_at_0_K_Å": {"Ba": 0.04, "In": 0.033, "O": 0.07, "Se": 0.05}, "rms_displacement_by_axis_at_298_K_Å": {"Ba": {"c": 0.112, "perpendicular to c": 0.099}, "In": {"c": 0.085, "perpendicular to c": 0.07}, "O": {"c": 0.15, "perpendicular to c": 0.128}, "Se": {"c": 0.156, "perpendicular to c": 0.097}}}, "ground_state": {"method": "r²SCAN", "program": "dft", "energy_above_hull_meV_per_atom": 0, "magnetic_order": "none"}, "notes_on_the_results": {"notes": ["The zone's boundary is listed only where a wave doubles the cell. The softest mode there has 60% of its kinetic energy on Ba and 31% on In, and moves the atoms mostly perpendicular to c. Ba moves furthest."]}, "run_times": {"this_property": ["r²SCAN single point (11 atoms, 256 k-points): 18 s on 4 vCPUs (AMD EPYC).", "r²SCAN single point, 46 runs: from 14 s (11 atoms, 256 k-points) to 76 s (44 atoms, 64 k-points) on 16 vCPUs (AMD EPYC), summing to 28 min.", "r²SCAN DFPT permittivity and Born charges with their ground state (11 atoms, 128 k-points, 432-point k-mesh for the density and further k-points of its own for the field's response): 72 s on 16 vCPUs (AMD EPYC).", "phonopy, phonon spectrum and thermal properties from given force constants (11 atoms): 2 s on 4 vCPUs (AMD EPYC).", "phonopy, phonon density of states from given force constants (11 atoms): 2 s on 4 vCPUs (AMD EPYC).", "phonopy, phonon dispersion from given force constants (11 atoms): 1 s on 4 vCPUs (AMD EPYC).", "Together these used 7.8 vCPU-hours."]}}